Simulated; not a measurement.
{"defect": "a vacancy of O", "place": "1.7 Å from the electrode's outer plane at interface 2", "stack": "monoclinic HfO₂(010) between Mo(110) electrodes with 5.6 more O per nm²", "series": ["A vacancy of O (3-fold in the interior), in a stack of monoclinic HfO₂(010) between Mo(110) electrodes with 5.6 more O per nm², by its depth", "A vacancy of O at the interface, for monoclinic HfO₂ between electrodes, by the electrode", "A vacancy of O (4-fold in the interior), in a stack of monoclinic HfO₂(010) between Mo(110) electrodes with 5.6 more O per nm², by its depth"], "model": "The clean cell has 255 atoms and an area of 107 Å², with sides of 10.6 and 10.2 Å. It repeats the electrode and the oxide with no vacuum, so it's a shorted capacitor with two interfaces, whose outer planes of metal are 21.5 Å apart. The electrode is 5 atomic planes of bcc Mo(110). It's strained by +2.5% and −1.0% in the plane, to fit the oxide, which has r²SCAN's lattice. The oxide has 6 O atoms beyond its formula for each interface. From interface 1 to 2, its planes of 8 cations have 14, 16, 16, 16, 16, 16, 16 and 14 O atoms before, between and after them. The learned potential PET-MAD annealed its faces from 2200 K, with springs that kept the electrode whole and the layers from mixing. r²SCAN took the lowest of 3 such stacks, tried 14 local disturbances on it (none of the last round lowered it by over 0.06 eV), and relaxed its atoms and period. It is one model, and a real interface has many structures.", "method": "Plane-wave PAW DFT, with waves that fade out about a cutoff of 510 eV and end at 561, a shifted 2×2×1 k-mesh and 0.2 eV of Gaussian smearing, extrapolated to none. The meta-GGA r²SCAN relaxed all the atoms. The screened hybrid HSE06, the meta-GGA LAK and the GGA PBEsol are single points on its structures. Each functional's last run had a search for lower electronic states, and a free spin unless a note says otherwise. A hybrid gives the oxide the widest gap of these, and is the least suited to the metal. The learned potential PET-MAD relaxed 11 starts at this site. r²SCAN relaxed 2 of the resulting forms. Before r²SCAN's lowest form was chosen, another learned potential relaxed 64 distortions of the best so far, and r²SCAN relaxed 2 of the new forms that it gave. The lattice is the clean stack's. Every formation energy includes r²SCAN's step to a 4×4×1 mesh, which is −0.02 eV. The oxide's band edges are its bulk's in the same functional, lined up by the potential at its inner atoms. The cell is neutral, so any charge on the defect comes from the electrodes, whose Fermi level sets it. Every value is for this cell's 9.4 × 10¹³ defects per cm², with no correction to a lone defect. Inside the oxide that density favours smaller charges, lowers a positive defect's levels and raises a negative one's. No value has vibrations or temperature.", "known_errors": "Against 10 measured barriers for electrons, in stacks with stoichiometric interfaces, HSE06 was 1.34 eV off on average (42% of their size), mostly too low. That failed our check, as it did no better between like cases than predicting no change. Against 8 measured barriers for electrons, in stacks with oxidised interfaces, HSE06 was 0.80 eV off on average (25% of their size), mostly too low. That failed our check, as it did no better between like cases than predicting no change. A defect's shift of the barrier had the measured sign in 9 of 9 cases in HSE06, as a median over sites, though 7 of those medians were under 0.1 eV. No formation energy or size of a shift was checked. Where this model's barriers differ from a real gate's, a defect inside the oxide can take another charge there, and its energy differs by about its charge times that. In r²SCAN, doubling the cell's area (at one k-point) lowered the formation energies of charged defects inside the oxide by 0.07 to 0.21 eV in HfO₂ (four cases, averaging 3.5% of their mean size) and by 0.4 to 0.5 eV in SiO₂ (three, 23%). It moved two in amorphous Al₂O₃ by −0.1 and +0.7 eV, the second of which had rebuilt the small cell's glass, and two at an interface by up to 0.06 eV. A harder search, from other random starts, agreed within 0.02 eV in 22 of 23 sampled cases, and lowered one O vacancy in a glass by 1.4 eV (23%). Both used only PET-MAD. Further starts from another learned potential lowered 5 of 50 cases by over 0.1 eV, by a median of 0.4 eV (19%) and up to 4.8, and the method says whether this case had those. No search annealed, so a lower form can still be missed, above all in a glass.", "conventions": "A formation energy exchanges atoms with O₂ molecules. Edges and peaks count from the Fermi level, and the near atoms' places from the defect, with z rising through the oxide from interface 1 to 2. The barrier runs from the Fermi level to the oxide's conduction edge. The bands' shift fades towards a far electrode because the two are shorted. The barrier's shift follows that of the bands back to the nearer interface, and a positive one raises the electrode's effective work function. A peak is one in the density of Kohn–Sham states on the oxide's atoms near the defect, between −5 and +2.8 eV, and isn't a charge transition level. An orbital of both spins that lay wholly on those atoms would count as two states. The energy of moving this site's O atom elsewhere is the vacancy's formation energy plus that of the O in its new place, in a separate cell with r²SCAN's structure, so the two don't interact. A negative scavenging energy means that the electrode's interior would take it. An O that is added at the interface often takes another's site and pushes that one along it or into the oxide, so its energy depends on this model's structure.", "the_site_in_the_clean_stack_in_r²SCAN": [{"atom": "O255", "bonds_angstrom": ["Hf 2.07", "Hf 2.11", "Mo 2.13", "Mo 2.18"], "bader_charge": -1.29}], "formation_energy_eV": {"HSE06": 4.3, "LAK": 4.38, "r²SCAN": 4.49, "PBEsol": 4.35}, "scavenging_energies_eV": {"between the electrode's inner atoms": {"HSE06": 3.79, "LAK": 3.72, "r²SCAN": 3.64, "PBEsol": 3.38}}, "moving_its_O_to_the_nearer_interface_eV": {"HSE06": 0.54, "LAK": 0.58, "r²SCAN": 0.51, "PBEsol": 0.42}, "electron_barrier_of_the_clean_interface_eV": {"HSE06": 1.6, "LAK": 1.36, "r²SCAN": 1.21, "PBEsol": 0.95}, "shift_of_that_barrier_eV": {"HSE06": -0.07, "LAK": -0.06, "r²SCAN": -0.06, "PBEsol": -0.05}, "agreement_of_the_functionals": {"formation_energy": "the same sign in all, with a spread of 0.19 eV, or 4% of its mean size", "shift_of_the_barrier": "the same sign in all, with a spread of 0.02 eV"}, "relaxed_structure": {"r²SCAN": {"bonds_angstrom": {"Hf234": {"O238": 1.99, "O240": 2.09, "O226": 2.1, "O222": 2.12, "O218": 2.41, "Mo14": 3.45}, "Hf230": {"O214": 2.05, "O226": 2.07, "O243": 2.1, "O254": 2.11, "O221": 2.17, "O216": 2.2}, "Mo9": {"O238": 2.16, "Mo10": 2.56, "Mo26": 2.66, "Mo22": 2.67, "Mo8": 2.68, "Mo13": 2.72, "Mo5": 2.87, "Mo25": 3.05, "Mo23": 3.12, "Mo14": 3.15, "Mo4": 3.19}, "Mo10": {"O254": 2.21, "O243": 2.37, "Mo9": 2.56, "Mo14": 2.7, "Mo23": 2.75, "Mo11": 2.8, "Mo27": 2.8, "Mo26": 3.11, "Mo24": 3.29}}, "distances_across_the_vacancy_angstrom": {"Mo9–Mo10": {"now": 2.56, "clean": 2.7}, "Hf234–Mo9": {"now": 2.98, "clean": 2.96}, "Hf230–Mo10": {"now": 3.06, "clean": 3.06}, "Hf234–Hf230": {"now": 3.48, "clean": 3.38}, "Hf234–Mo10": {"now": 3.89, "clean": 4.09}, "Hf230–Mo9": {"now": 4.31, "clean": 4.17}}, "largest_move_of_a_host_atom_angstrom": {"within 5 Å": 0.17, "beyond": 0.09}, "near_atoms_angstrom": {"Hf234": [-1.29, -1.29, -0.88], "Mo10": [0.29, 1.26, 1.6], "Mo9": [0.06, -1.28, 1.78], "Hf230": [0.7, 1.52, -1.42], "O254": [1.97, 1.06, 0.19], "O226": [-1.02, 0.5, -1.95], "O238": [0.06, -2.48, -0.02], "O243": [-0.2, 2.86, -0.07], "Mo14": [-2.36, 0.73, 1.69], "O241": [2.61, -1.91, -0.04], "O218": [0.27, -2.04, -2.56], "Mo5": [2.82, -0.51, 1.62], "O214": [1.6, 0.45, -2.91], "Mo13": [-2.59, -1.87, 1.85], "O240": [-2.6, -2.69, -0.05], "O242": [-3.05, 2.27, 0.11], "Hf228": [1.55, -3.24, -1.39], "O216": [-0.53, 2.9, -2.62], "O222": [-2.37, -2.1, -2.52], "Mo26": [-1.08, -0.25, 3.95], "Mo23": [1.64, 0.45, 3.85], "O221": [2.13, 2.87, -2.37], "Mo8": [-0.04, -3.96, 1.67], "Mo11": [0.51, 4.05, 1.64], "Mo4": [2.6, -3.21, 1.77], "Mo27": [-0.84, 2.41, 3.89], "Mo22": [1.4, -2.25, 3.87], "Mo25": [-1.34, -2.97, 3.9], "Mo24": [1.87, 3.1, 3.82]}}}, "other_minima_without_the_electronic_search": {"r²SCAN": [{"eV_higher": 0.9}, {"eV_higher": 0.99}]}, "electrons": {"HSE06": {"oxide_edges_nearest_the_defect_in_the_clean_stack_eV": {"valence": -4.08, "conduction": 1.6}, "those_edges_as_the_layer_of_defects_shifts_them_eV": {"valence": -4.13, "conduction": 1.55}, "peaks_that_it_adds_in_that_gap": "none found", "bader_electrons_gained_by_the_electrode": 0.91, "bader_charges": {"Hf234": 2.41, "Hf230": 2.66, "Mo9": 0.12, "Mo10": 0.26}, "their_changes_from_the_clean_stack": {"Hf234": -0.18, "Hf230": -0.08, "Mo9": -0.33, "Mo10": -0.33}, "spin_on_the_near_atoms_muB": 0.0, "shift_of_the_oxide's_bands_eV_by_distance_from_that_interface": {"5 Å": -0.05, "8 Å": -0.05, "11 Å": -0.03, "14 Å": -0.02, "17 Å": -0.01}}, "LAK": {"oxide_edges_nearest_the_defect_in_the_clean_stack_eV": {"valence": -3.45, "conduction": 1.36}, "those_edges_as_the_layer_of_defects_shifts_them_eV": {"valence": -3.49, "conduction": 1.31}, "peaks_that_it_adds_in_that_gap": "none found", "bader_electrons_gained_by_the_electrode": 0.92, "bader_charges": {"Hf234": 2.41, "Hf230": 2.66, "Mo9": 0.11, "Mo10": 0.24}, "their_changes_from_the_clean_stack": {"Hf234": -0.19, "Hf230": -0.09, "Mo9": -0.33, "Mo10": -0.33}, "spin_on_the_near_atoms_muB": 0.0, "shift_of_the_oxide's_bands_eV_by_distance_from_that_interface": {"5 Å": -0.04, "8 Å": -0.05, "11 Å": -0.03, "14 Å": -0.02, "17 Å": -0.01}}, "r²SCAN": {"oxide_edges_nearest_the_defect_in_the_clean_stack_eV": {"valence": -3.37, "conduction": 1.21}, "those_edges_as_the_layer_of_defects_shifts_them_eV": {"valence": -3.42, "conduction": 1.17}, "peaks_that_it_adds_in_that_gap": "none found", "bader_electrons_gained_by_the_electrode": 0.88, "bader_charges": {"Hf234": 2.35, "Hf230": 2.61, "Mo9": 0.12, "Mo10": 0.26}, "their_changes_from_the_clean_stack": {"Hf234": -0.19, "Hf230": -0.09, "Mo9": -0.33, "Mo10": -0.32}, "spin_on_the_near_atoms_muB": 0.0, "shift_of_the_oxide's_bands_eV_by_distance_from_that_interface": {"5 Å": -0.04, "8 Å": -0.04, "11 Å": -0.03, "14 Å": -0.02, "17 Å": -0.01}}, "PBEsol": {"oxide_edges_nearest_the_defect_in_the_clean_stack_eV": {"valence": -3.03, "conduction": 0.95}, "those_edges_as_the_layer_of_defects_shifts_them_eV": {"valence": -3.06, "conduction": 0.91}, "peaks_that_it_adds_in_that_gap": "none found", "bader_electrons_gained_by_the_electrode": 0.81, "bader_charges": {"Hf234": 2.23, "Hf230": 2.48, "Mo9": 0.12, "Mo10": 0.27}, "their_changes_from_the_clean_stack": {"Hf234": -0.18, "Hf230": -0.09, "Mo9": -0.32, "Mo10": -0.3}, "spin_on_the_near_atoms_muB": 0.0, "shift_of_the_oxide's_bands_eV_by_distance_from_that_interface": {"5 Å": -0.03, "8 Å": -0.03, "11 Å": -0.02, "14 Å": -0.02, "17 Å": -0.01}}}, "run_times": ["search of the defect's forms with the learned potential PET-MAD, 3 runs (254 to 256 atoms): 123 to 264 s each on 16 vCPUs (AMD EPYC, Intel Xeon).", "relaxation with r²SCAN, 20 runs (254 to 256 atoms): 154 to 1,318 s each on 16 vCPUs (AMD EPYC, Intel Xeon).", "single point with r²SCAN, 8 runs (254 to 256 atoms): 260 to 1,322 s each on 32 vCPUs (AMD EPYC).", "relaxations with a learned potential, and not DFT, 3 runs (254 to 256 atoms): 9 to 12 s each on one shared H100.", "single point with HSE06, 3 runs (254 to 256 atoms): 237 to 310 s each on one H100.", "single point with LAK, 4 runs (254 to 256 atoms): 958 to 1,658 s each on 32 vCPUs (AMD EPYC).", "single point with PBEsol, 4 runs (254 to 256 atoms): 453 to 727 s each on 32 vCPUs (AMD EPYC).", "survey of an interstitial's places with the learned potential PET-MAD, 2 runs (256 atoms): 97 to 112 s each on 16 vCPUs (Intel Xeon).", "single point with HSE06 (256 atoms): 325 s on one H200."]}